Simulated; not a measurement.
{"formula": "Ra4Au", "space_group": "Pm-3m", "property": "relaxed structure and formation energy", "method": {"name": "r²SCAN", "program": "dft", "known_error": "On alloys and other crystals with few anions or none in our tests, it missed measured formation enthalpies by 0.05 eV per atom and volumes by 1.5% on average."}, "notes": ["A learned potential took the relaxation's first steps, and DFT finished it. No distortion of lower symmetry was looked for, except any that an order of spins or orbitals brings, so the crystal may be unstable against one.", "The values with spin–orbit coupling rest on a further run, with no atom moved. All the others leave it out.", "The hull is built from a list of measured and predicted phases of these elements, in the same method. Most of those were relaxed by a learned potential and then loosely by DFT, which in a few left the potential's cell as it was.", "In our tests the cohesive energies of 22 transition metals missed by 0.4 eV per atom on average, and a compound carries its elements' errors in proportion.", "The states at the Fermi level are averaged over about 0.1 eV.", "A label such as Ra1 counts that element's sites, in the structure's order.", "The formation energy is relative to bcc Ra and fcc Au.", "Our list of phases has no other structure of this formula, so none was compared.", "Nearly all the compounds of Ra from which the hull is built are copies of like elements' compounds, so a missing competing phase is likelier than usual.", "Radium has no stable isotope, so this crystal is radioactive."], "structure": {"cell": {"a": 6.764}, "sites": [["Ra", "1a", 0, 0, 0], ["Ra", "3c", 0, 0.5, 0.5], ["Au", "1b", 0.5, 0.5, 0.5]], "relaxed_in": "r²SCAN", "before_relaxation": {"source": "a guess, made by putting other elements into another crystal's structure, with its cell estimated from like compounds, by learned potentials and a fit to DFT's volumes", "space_group": "Pm-3m", "cell": {"a": 6.868}, "sites": [["Ra", "1a", 0, 0, 0], ["Ra", "3c", 0, 0.5, 0.5], ["Au", "1b", 0.5, 0.5, 0.5]]}}, "values": {"formation_energy_eV_per_atom": -0.319, "energy_above_hull_meV_per_atom": 0, "cohesive_energy_eV_per_atom": 2.18, "band_gap_eV": 0.0, "states_at_fermi_level_per_eV_per_atom": 0.47, "unenhanced_sommerfeld_coefficient_mJ_per_K2_per_mol_of_atoms": 1.12, "density_g_per_cm3": 5.91, "volume_Å3_per_atom": 61.9, "magnetic_order": "none", "formation_energy_with_spin_orbit_eV_per_atom": -0.319, "band_gap_with_spin_orbit_eV": 0.0, "states_at_fermi_level_with_spin_orbit_per_eV_per_atom": 0.45, "dimensions_of_bonding": 3, "is_polar": false, "nearest_neighbours_Å": {"Ra–Au": 3.38, "Ra–Ra": 4.78}, "neighbours": {"Ra1": "12 Ra at 4.78 Å [cuboctahedron]", "Ra2": "2 Au at 3.38 Å (180° apart) and 12 Ra at 4.78 Å", "Au": "6 Ra at 3.38 Å [octahedron]"}, "lowest_mixture_of_other_formulas": [{"formula": "Ra6Au", "space_group": "Pnma", "share_of_atoms": 0.7, "formation_energy_eV_per_atom": -0.227, "structure_is_by_analogy": true}, {"formula": "Ra2Au", "space_group": "Fd-3m", "share_of_atoms": 0.3, "formation_energy_eV_per_atom": -0.525, "structure_is_by_analogy": true}], "energy_above_that_mixture_meV_per_atom": -3}, "notes_on_the_results": {"notes": ["The relaxed crystal is itself among the listed phases, one built by analogy with a form of Sr₄Au.", "No lower state came from starting with parallel or opposed spins."]}, "run_times": {"relaxation_and_ground_state": ["The learned potential PET-MAD, first guess at the structure, which DFT may not use (5 atoms): 10 s on 4 vCPUs (AMD EPYC).", "r²SCAN single point, 7 runs: from 10 s (5 atoms, 108 k-points, light settings) to 93 s (10 atoms, 64 k-points, spin-polarised, light settings) on 4 vCPUs (Intel Xeon), summing to 4.6 min.", "r²SCAN relaxation (5 atoms, 128 k-points, 4 steps): 59 s on 4 vCPUs (Intel Xeon).", "r²SCAN relaxation (5 atoms, 500 k-points, 2 steps): 20 s on 16 vCPUs (Intel Xeon).", "r²SCAN single point with band energies (5 atoms, 128 k-points, bands at 48 k-points): 48 s on 4 vCPUs (Intel Xeon).", "r²SCAN single point with density of states (5 atoms, 54 k-points, 432-point k-mesh for the density of states): 22 s on 4 vCPUs (Intel Xeon).", "r²SCAN+SOC single point with density of states (5 atoms, 54 k-points, 432-point k-mesh for the density of states): 48 s on 16 vCPUs (Intel Xeon).", "Together these used 46 vCPU-minutes."]}}